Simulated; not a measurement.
{"formula": "Nd2Ti2O5S2", "space_group": "I4/mmm", "property": "point defect", "of": {"defect": "Zr on Nd's site"}, "method": {"name": "r²SCAN supercell at one k-point, searched from several starting structures in PBEsol, relaxed in VASP, given its energies by single points in our DFT code, corrected for its size, and set against HSE06's band edges", "program": "VASP 6.6.1 for the supercells' structures, with our DFT code for their energies, our DFT code for the band edges and the permittivity, and pydefect 0.10.1 for the correction", "known_error": "Twenty donors' levels were 0.15 eV from measured ones on average, but the seven deeper than 0.1 eV were 0.4 off and the worst 1.4; formation energies were 0.5 eV off for Schottky and Frenkel pairs, nearly all in halides, and a like calculation of neutral oxygen vacancies was 0.8 eV off. All those tests but the oxygen vacancies' had VASP's energies for the supercells, and not our DFT code's. The cells weren't relaxed again in our DFT code, which would usually change the energies only slightly."}, "notes": ["Charges from +1 to −1 were calculated, in a supercell of 99 atoms whose images lie 11.5 Å apart. There, at one mean-value k-point, away from Γ, VASP relaxed ten defect structures with PBEsol, and then, with r²SCAN, the best at each charge that the defect held. A relaxation stops, often at its first step in the second functional, once it is predicted to gain under 4 meV more in the first or 8 meV in the second, and that gain is counted. One that runs out of steps may have up to 50 meV left. The size correction (after Kumagai and Oba) uses a static permittivity of 24 to 117 by axis.", "Aligned by the mean electrostatic potential, HSE06's valence-band top lies 0.37 eV below r²SCAN's, and its conduction-band bottom 0.45 eV above r²SCAN's, whose gap is 1.20 eV with the supercell's settings. The 4f electrons of Nd are held in the core, so any band edge, level or trapping that they would bring is left out. Unless it is said below, a deep level stays put while those edges move, so its depth changes by that edge's shift.", "Only the nearest neighbours are listed, so longer bonds may be left out.", "The remaining notes are on the crystal's structure and ground state.", "Nd is calculated as trivalent, with its 4f electrons held in the core, so their moment and levels are left out. Its PAW file is pslibrary's, regenerated with an added f projector that was set by agreement with VASP.", "The gap in r²SCAN is typically 20 to 30% too narrow, by our tests."], "caution": "Some of these results are doubtful; see the notes after them.", "structure": {"cell": {"a": 3.847, "c": 23.306}, "sites": [["Nd", "4e", 0, 0, 0.3349], ["Ti", "4e", 0, 0, 0.0769], ["O", "2a", 0, 0, 0], ["O", "8g", 0, 0.5, 0.0958], ["S", "4e", 0, 0, 0.2032]], "relaxed_in": "r²SCAN", "starting_structure": "a measured one from the Crystallography Open Database"}, "values": {"host_band_gap_eV": 2.03, "stable_charges": [1, 0], "further_charges_may_be_stable": true, "transition_levels": [{"charges": "+1/0", "above_valence_band_eV": null, "below_conduction_band_eV": null}], "formation_energy_with_fermi_level_at_valence_band_top_eV": {"+1": -1.33, "0": null}, "formation_energy_with_fermi_level_in_mid_gap_eV": -0.32, "growth_for_these_energies": {"favours_the_defect": "most", "chemical_potentials_from_elements_at_0_K_eV": {"Zr": -3.22, "Nd": -3.99}, "in_equilibrium_with": ["solid TiO₂ from the Materials Project", "solid ZrO₂ from the Materials Project", "solid Ti₃S₄ (structure by analogy)"]}, "unpaired_electrons_outside_4f_shells": {"+1": 0, "0": 1}}, "ground_state": {"method": "r²SCAN", "program": "our DFT code", "energy_above_hull_meV_per_atom": 0, "magnetic_order_without_4f_moments": "none"}, "notes_on_the_results": {"notes": ["The formation energies and levels are from single points in our DFT code with r²SCAN, at the same k-point, on the structures that VASP relaxed: the perfect cell's and the defect's at a charge of +1, and also as the trapped electron distorts it. The elements' energies are our DFT code's too, as the chemical potentials are. The structures, the spins and the orbitals that decide which states count are VASP's. So are r²SCAN's own gap and band edges above. Our DFT code holds the 4f electrons of Nd in the core too, with an f projector that was set by agreement with VASP.", "It isn't known whether the defect can turn negative.", "At a charge of +1, it has 4 O at 2.23 Å and 4 S at 2.79 Å, where Nd had 4 O at 2.51 Å and 5 S at 2.86 to 3.07 Å (of which 1 S is now 3.29 Å away), and lies 0.3 Å off the site. At a charge of 0 the defect has the localised electron. 26% of its orbital is on one Ti, with 64% in all on seven more Ti, up to 5.4 Å away. The first Ti's 5 bonds to O, of 1.80 to 2.00 Å, change by between −0.01 and +0.05 Å, and its bond to S, of 2.91 Å, shortens by 0.06 Å.", "Where Zr has a partly filled d or f shell, its levels are less sure, since r²SCAN misplaces such a shell. At a charge of −1 the extra electrons spread widely from each of the search's usual starting structures that settled in PBEsol, whose conduction band lies too low. So four distorted starting structures were relaxed again at a k-point where that band lies 0.41 eV higher. None gave a settled structure with those electrons localised in the gap. A DX centre isn't ruled out.", "These further numbers aren't settled. The distortion that traps the electron costs 0.45 eV, so that its light would peak at 1.49 eV.", "At a charge of 0 the electron is loosely trapped. In our tests such ones came out up to 1.1 eV deeper than in HSE06, so that charge's energy and levels aren't settled.", "These numbers aren't settled, and are only for information. With the Fermi level at the valence-band top, the formation energy came out at 0.61 eV at a charge of 0. A localised carrier's energy is from an orbital of the distorted cell without it, and moves with its band edge from r²SCAN to HSE06. Counted from the valence-band top, the runs put the level (+1/0) at 1.94 eV.", "O₂ is taken as no richer than at 1000 K and 1 bar, and all else is at 0 K. With the Fermi level less than 1.33 eV above the valence-band top its energy is below zero, so it would form until it had pushed the Fermi level back."]}, "run_times": {"this_property": ["Our DFT code, r²SCAN single point (11 atoms, 49 k-points): 8 s on 4 vCPUs (Intel Xeon).", "Our DFT code, HSE06 single point with band energies (11 atoms, 147 k-points, bands at 2 k-points): 2.1 min on 16 vCPUs (Intel Xeon).", "Our DFT code, r²SCAN single point with band energies (11 atoms, 144 k-points, bands at 4 k-points): 9 s on 4 vCPUs (Intel Xeon).", "Our DFT code, r²SCAN DFPT Γ-point phonons, permittivity and Born charges with their ground state (11 atoms, 128 k-points, 512-point k-mesh for the field's response in a reduced basis, 1,536-point k-mesh for the sum of the electric susceptibility): 11 min on 16 vCPUs (AMD EPYC).", "pydefect, finite-size charge corrections, 13 runs: 2 to 6 s each on 4 vCPUs, summing to 40 s.", "Our DFT code, r²SCAN single point, 3 runs (99 atoms, 1 k-point): from 18 s to 31 s (charged cell) on 16 vCPUs (Intel Xeon), summing to 79 s.", "Our DFT code, r²SCAN single point with band energies (11 atoms, 144 k-points, bands at 19 k-points): 23 s on 16 vCPUs (Intel Xeon).", "Its runs, timed or not, include those on the perfect crystal, and any on an element, but not those behind its hull of competing phases."]}}